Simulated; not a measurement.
{"formula": "LaPS", "space_group": "Pnma", "property": "electric field gradients and quadrupole couplings", "method": {"name": "r²SCAN", "program": "dft", "known_error": "In our tests on 74 crystals, 83 quadrupole couplings of various elements lay typically 10% from the measured ones, and within 25% four times in five, though small ones can be far off."}, "notes": ["The gradients are for atoms at rest. Vzz is the tensor's principal value of largest size. A coupling is the size of eQVzz/h, for the isotope's tabulated quadrupole moment Q (Stone, IAEA, INDC(NDS)-0833, 2021). A site's number counts its element's sites in the structure's order."], "caution": "Some of these results are doubtful; see the notes after them.", "values": {"sites": {"La1": {"Vzz_1e21_V_per_m2": 5.59, "asymmetry": 0.85, "Vzz_axis": "along c (towards a neighbouring S)", "isotope": "139La", "quadrupole_coupling_size_MHz": 27.8, "highest_NQR_line_MHz": 5.5}, "La2": {"Vzz_1e21_V_per_m2": 6.05, "asymmetry": 0.12, "Vzz_axis": "at 65° to its shortest bond (to S)", "isotope": "139La", "quadrupole_coupling_size_MHz": 30.2, "highest_NQR_line_MHz": 6.45}, "P": {"Vzz_1e21_V_per_m2": -11.4, "asymmetry": 0.66}, "S1": {"Vzz_1e21_V_per_m2": 1.72, "asymmetry": 0.67, "isotope": "33S", "quadrupole_coupling_size_MHz": 2.89, "highest_NQR_line_MHz": 1.55}, "S2": {"Vzz_1e21_V_per_m2": -1.63, "asymmetry": 0.05, "isotope": "33S", "quadrupole_coupling_size_MHz": 2.74, "highest_NQR_line_MHz": 1.37}}}, "structure": {"cell": {"a": 5.737, "b": 5.636, "c": 17.341}, "sites": [["La", "4c", 0.0162, 0.25, 0.1374], ["La", "4c", 0.4831, 0.25, 0.8503], ["P", "8d", 0.1878, 0.0498, 0.503], ["S", "4c", 0.0143, 0.25, 0.311], ["S", "4c", 0.4877, 0.25, 0.6801]], "relaxed_in": "r²SCAN", "starting_structure": "a calculated one from the Materials Project"}, "ground_state": {"method": "r²SCAN", "program": "dft", "energy_above_hull_meV_per_atom": 0, "magnetic_order": "none"}, "notes_on_the_results": {"notes": ["Where the asymmetry is near 1, Vzz's sign and axis say little.", "The remaining notes are on the crystal's structure and ground state.", "Learned potentials relaxed some other structures of this formula and put them higher, and DFT didn't calculate them, so one may still be lower.", "In r²SCAN, a gap as narrow as this crystal's is often half the real one, or less."]}, "run_times": {"this_property": ["r²SCAN single point with electric field gradients (24 atoms, 80 k-points): 9 s on 16 vCPUs (AMD EPYC)."]}}